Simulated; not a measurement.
{"material": "amorphous SiO₂/largely crystalline HfO₂ with an oxide layer of 50% Lu and 50% Sr", "family": "dipole layers between amorphous silica and largely crystalline hafnia", "design": {"dopant": "Sr", "codopant": "Lu", "share": 50}, "added_cations_1e14_per_cm2": {"Lu": 3.63, "Sr": 3.63}, "method": "Learned potentials made this structure. NEP89 quenched the two films, and PET-MAD relaxed them, and then, with every mass set to 25 u, melted the middle of the stack at 5000 K, held it at 3200 K for 4.5 ps, cooled it to 1400 K in 9 ps and then to 100 K, and relaxed it. r²SCAN at 500 eV (PAW, Γ point, dipole correction) then relaxed it for up to 12 steps, towards 0.12 eV/Å. Atoms tagged 0 stayed where the potentials put them, and those tagged 2 moved as one body. The undoped stacks' and crystalline oxides' values were calculated beforehand in the DFT code, with the same PAW files. A threshold shift is the vacuum step of a blank, which is the same stack with a layer of HfO₂, less this stack's.", "check_against_measurements": "This method missed its check: for six elements, differences between mean shifts were 0.32 V off, where 0.25 was allowed and predicting no change gives 0.44. That supports a large change's direction, and not its size. The other quantities are unchecked. No measured shift was compared for Lu. Measured with Sr alone, in other stacks: the most negative of five caps of unknown dose (Kirsch et al., Applied Physics Letters, 2008), whose shifts were 0.25 to 0.6 V in size (Sivasubramani et al., VLSI Symposium 2007).", "limits": "There is no silicon channel, gate metal or fixed charge, and the layer was put at the interface by hand. The potentials have no explicit long-range electrostatics. PET-MAD's energies favour large dipoles more than r²SCAN's do, so it probably exaggerates differences between layers. The slab's free faces can set its gap. The melt's height is fixed by an assumed volume for each oxide, which the added thickness mostly repeats.", "note": "This is one small glass. Its step scatters from glass to glass by 0.6 to 1.2 V, depending on the layer, so only the mean of many is a prediction. A state's shares are as the DFT code divides it among the atoms, and another division would give other shares.", "zero_of_the_shifts": "The blank only adds HfO₂ to HfO₂, which should shift nothing, yet its vacuum step lies 0.26 ± 0.05 V from that of the stack with no layer, for an unknown cause. So the zero of these shifts is unsure by about that much, and those from the blank were mostly more negative than the measured ones.", "threshold_shift_of_all_cells_V": {"mean": -0.801, "standard_error": 0.08, "cells": 128, "mean_from_the_stack_with_no_layer": -0.537}, "r2SCAN": {"vacuum_step_hafnia_less_silica_eV": -2.534, "slab_gap_eV": 2.25, "highest_filled_state_shares": {"O": 0.94, "Si": 0.05, "Hf": 0.0, "Sr": 0.01, "Lu": 0.0}, "lowest_empty_state_shares": {"O": 0.43, "Si": 0.0, "Hf": 0.56, "Sr": 0.0, "Lu": 0.01}, "threshold_shift_V": 0.912, "largest_force_left_eV_per_angstrom": 0.88, "dopants": {"Lu": {"effective_coordination_number": 4.96, "oxygen_bond_angstrom": 2.2, "share_of_its_oxygens_on_Si": 0.37, "share_of_its_oxygens_on_Hf": 0.74}, "Sr": {"effective_coordination_number": 5.53, "oxygen_bond_angstrom": 2.578, "share_of_its_oxygens_on_Si": 0.75, "share_of_its_oxygens_on_Hf": 0.25}}, "Si_O_Si_bridges": 42, "oxygens_on_one_Si": 13, "O_O_bonds": 0}, "structure_from_the_learned_potentials": {"cell_angstrom": [10.5, 10.5, 29.0], "elements": "O Si O Si O O O Si Si Si Si O O O O O O O Si O O O O O O O O Si Si O O O Si Si Si Si O O O O O Si O Si Si O O Si O O O Si Si Si O O Si O O O O O O O O O O Si Si O O Si O O O O Hf O Hf O Hf O O O O O O O Hf O O O O Hf O Hf Hf Hf Hf Hf O O O O O O O O Hf Hf O O O O O O O O Hf Hf O O Hf O Hf O O Hf O Hf O Hf O O Hf O Hf O Hf Hf O Hf O O O O O O Sr Lu O Lu O O Lu O Sr O Sr Sr Lu O", "tags": "111000110111011110001100110111010010110011110001111000000001000001000001122112111111121221121221221122221211112111222112122222222112112122121122111111111111111111", "positions_angstrom": [[9.549, 6.92, 14.201], [5.539, 4.464, 13.346], [6.237, 2.863, 9.623], [8.991, 2.382, 6.524], [5.299, 9.043, 7.423], [9.316, 6.219, 5.438], [6.314, 3.344, 14.17], [9.632, 1.316, 11.338], [4.609, 7.704, 8.006], [5.972, 7.341, 13.178], [5.815, 4.348, 10.211], [2.876, 2.009, 10.754], [9.418, 9.768, 7.785], [10.116, 10.322, 11.385], [6.978, 5.426, 9.931], [2.337, 8.072, 11.129], [4.423, 5.026, 9.692], [3.86, 3.095, 8.311], [1.38, 1.75, 6.883], [6.755, 5.609, 5.43], [6.544, 5.791, 13.407], [4.559, 7.874, 9.644], [10.026, 8.776, 5.437], [5.055, 3.831, 6.172], [5.454, 7.717, 14.707], [8.269, 1.381, 10.393], [8.08, 2.36, 7.878], [3.943, 8.289, 11.14], [1.702, 3.151, 11.001], [1.999, 3.85, 12.402], [10.437, 7.407, 7.636], [9.83, 9.521, 14.873], [5.292, 5.45, 6.104], [2.692, 6.386, 6.455], [2.624, 0.851, 9.605], [8.342, 5.941, 9.064], [7.108, 8.212, 12.547], [9.537, 5.539, 9.992], [0.071, 2.704, 6.796], [8.96, 0.892, 5.819], [1.884, 4.221, 9.815], [0.883, 9.078, 11.117], [0.232, 2.445, 10.961], [10.474, 8.205, 14.193], [9.948, 10.167, 6.287], [8.339, 5.241, 7.623], [8.464, 3.611, 5.605], [7.308, 1.737, 9.126], [0.663, 8.634, 12.741], [1.814, 10.307, 10.483], [5.531, 4.058, 11.78], [4.161, 2.634, 6.789], [5.199, 0.071, 7.938], [8.218, 5.172, 6.004], [0.951, 0.298, 6.285], [2.693, 2.35, 6.117], [10.4, 7.28, 6.005], [2.547, 5.174, 7.548], [3.906, 0.121, 8.916], [10.479, 8.377, 9.968], [8.208, 7.57, 8.904], [5.4, 6.366, 7.471], [3.919, 6.022, 5.421], [6.625, 0.3, 8.646], [1.715, 1.569, 8.446], [4.103, 4.904, 14.015], [4.995, 1.237, 6.812], [9.597, 8.398, 8.635], [3.162, 4.442, 8.876], [3.12, 7.67, 7.349], [1.366, 6.71, 5.603], [9.664, 2.479, 14.086], [3.596, 2.163, 14.67], [1.726, 9.613, 23.575], [1.727, 6.115, 23.579], [6.401, 1.126, 18.925], [1.519, 5.573, 17.396], [1.724, 2.612, 23.575], [9.67, 4.252, 19.372], [0.049, 6.017, 19.987], [8.086, 0.991, 19.73], [0.558, 7.605, 17.825], [4.68, 0.496, 17.11], [3.459, 9.21, 15.47], [10.107, 4.759, 17.536], [4.131, 4.365, 21.566], [7.339, 9.307, 17.088], [9.38, 4.371, 21.564], [2.877, 7.864, 23.151], [5.534, 6.315, 19.784], [0.37, 9.624, 19.939], [9.384, 7.863, 21.566], [0.852, 0.025, 17.091], [2.873, 0.863, 23.148], [6.652, 0.866, 21.762], [1.969, 8.863, 16.834], [0.291, 9.613, 22.046], [5.542, 6.115, 22.05], [3.872, 7.453, 19.132], [9.838, 7.836, 19.398], [9.377, 0.87, 21.563], [1.406, 4.365, 21.761], [9.417, 9.617, 23.514], [9.415, 2.617, 23.515], [8.209, 6.819, 18.805], [9.419, 6.115, 23.521], [2.662, 1.562, 19.252], [2.734, 5.767, 19.377], [4.46, 0.572, 19.051], [2.817, 3.659, 19.704], [6.656, 4.366, 21.76], [4.541, 7.206, 12.331], [6.203, 3.842, 16.995], [5.37, 9.377, 19.914], [4.127, 0.864, 21.565], [6.978, 6.114, 23.578], [4.168, 9.616, 23.523], [5.221, 7.943, 17.66], [0.876, 0.745, 18.917], [8.123, 0.865, 23.147], [7.985, 3.237, 19.559], [4.168, 6.112, 23.519], [8.127, 7.864, 23.15], [1.411, 7.864, 21.759], [2.873, 4.362, 23.15], [6.975, 2.617, 23.577], [6.658, 7.863, 21.761], [5.538, 2.616, 22.049], [6.977, 9.613, 23.576], [5.488, 9.385, 16.019], [9.454, 1.195, 18.356], [5.539, 9.614, 22.05], [0.529, 2.828, 19.892], [1.899, 5.18, 15.471], [0.288, 2.615, 22.046], [2.366, 3.817, 17.841], [8.125, 4.365, 23.149], [1.402, 0.864, 21.759], [2.282, 3.558, 14.308], [0.29, 6.116, 22.05], [4.736, 2.894, 19.72], [6.838, 8.276, 18.795], [4.133, 7.87, 21.568], [4.165, 2.614, 23.518], [1.367, 7.888, 15.077], [3.012, 6.997, 17.082], [9.001, 1.623, 12.82], [6.244, 0.296, 14.875], [6.784, 0.023, 12.431], [5.469, 2.202, 15.727], [4.415, 9.71, 11.789], [6.184, 4.257, 18.954], [0.784, 2.146, 14.25], [2.961, 9.302, 18.667], [9.022, 0.156, 16.328], [9.467, 4.038, 13.799], [2.686, 0.171, 13.373], [8.284, 9.447, 19.635], [8.914, 5.844, 12.195], [8.168, 4.849, 15.581], [3.323, 6.871, 14.812], [8.86, 2.03, 15.434]]}, "structure_after_r2SCAN": {"cell_angstrom": [10.5, 10.5, 29.0], "elements": "O Si O Si O O O Si Si Si Si O O O O O O O Si O O O O O O O O Si Si O O O Si Si Si Si O O O O O Si O Si Si O O Si O O O Si Si Si O O Si O O O O O O O O O O Si Si O O Si O O O O Hf O Hf O Hf O O O O O O O Hf O O O O Hf O Hf Hf Hf Hf Hf O O O O O O O O Hf Hf O O O O O O O O Hf Hf O O Hf O Hf O O Hf O Hf O Hf O O Hf O Hf O Hf Hf O Hf O O O O O O Sr Lu O Lu O O Lu O Sr O Sr Sr Lu O", "tags": "111000110111011110001100110111010010110011110001111000000001000001000001122112111111121221121221221122221211112111222112122222222112112122121122111111111111111111", "positions_angstrom": [[9.302, 6.968, 14.491], [5.564, 4.533, 13.245], [6.362, 2.794, 9.728], [8.991, 2.382, 6.524], [5.299, 9.043, 7.423], [9.316, 6.219, 5.438], [6.351, 3.423, 14.068], [9.746, 1.326, 11.375], [4.609, 7.704, 8.006], [6.027, 7.418, 13.046], [5.846, 4.315, 10.18], [2.673, 1.728, 10.82], [9.418, 9.768, 7.785], [10.633, 10.519, 11.786], [6.986, 5.415, 9.922], [2.309, 8.306, 11.75], [4.457, 5.013, 9.648], [3.86, 3.095, 8.311], [1.38, 1.75, 6.883], [6.755, 5.609, 5.43], [6.573, 5.865, 13.219], [4.347, 7.919, 9.661], [10.026, 8.776, 5.437], [5.055, 3.831, 6.172], [5.494, 7.799, 14.546], [8.472, 1.144, 10.307], [8.08, 2.36, 7.878], [3.913, 8.434, 11.174], [1.7, 3.073, 10.96], [2.131, 3.799, 12.316], [10.437, 7.407, 7.636], [9.571, 9.627, 14.559], [5.292, 5.45, 6.104], [2.692, 6.386, 6.455], [2.531, 0.684, 9.526], [8.342, 5.941, 9.064], [7.108, 8.318, 12.358], [9.571, 5.548, 9.948], [0.071, 2.704, 6.796], [8.96, 0.892, 5.819], [1.909, 4.149, 9.803], [0.797, 9.039, 11.182], [0.171, 2.548, 10.899], [10.18, 8.221, 14.084], [9.948, 10.167, 6.287], [8.339, 5.241, 7.623], [8.464, 3.611, 5.605], [7.393, 1.671, 9.136], [0.011, 8.17, 12.477], [1.753, 9.88, 9.984], [5.462, 4.035, 11.723], [4.161, 2.634, 6.789], [5.199, 0.071, 7.938], [8.218, 5.172, 6.004], [0.951, 0.298, 6.285], [2.693, 2.35, 6.117], [10.4, 7.28, 6.005], [2.547, 5.174, 7.548], [3.906, 0.121, 8.916], [10.294, 8.469, 10.052], [8.208, 7.57, 8.904], [5.4, 6.366, 7.471], [3.919, 6.022, 5.421], [6.625, 0.3, 8.646], [1.715, 1.569, 8.446], [4.141, 5.014, 13.9], [4.995, 1.237, 6.812], [9.597, 8.398, 8.635], [3.162, 4.442, 8.876], [3.12, 7.67, 7.349], [1.366, 6.71, 5.603], [9.681, 2.677, 13.969], [3.677, 2.21, 14.501], [1.592, 9.691, 23.179], [1.592, 6.193, 23.183], [6.306, 1.177, 18.422], [1.466, 5.72, 16.996], [1.59, 2.69, 23.179], [9.557, 4.366, 18.976], [-0.04, 6.121, 19.609], [7.948, 1.01, 19.326], [0.483, 7.719, 17.445], [4.495, 0.514, 16.764], [3.459, 9.272, 15.083], [10.095, 4.85, 17.181], [3.997, 4.443, 21.169], [7.27, 9.173, 16.878], [9.246, 4.449, 21.168], [2.742, 7.942, 22.754], [5.422, 6.437, 19.436], [0.23, 9.687, 19.546], [9.25, 7.941, 21.17], [0.888, 0.17, 16.686], [2.739, 0.941, 22.752], [6.517, 0.944, 21.366], [1.94, 9.007, 16.445], [0.156, 9.691, 21.65], [5.407, 6.193, 21.654], [3.691, 7.557, 18.769], [9.728, 7.906, 18.97], [9.243, 0.948, 21.167], [1.272, 4.443, 21.365], [9.283, 9.695, 23.118], [9.281, 2.695, 23.119], [8.1, 6.731, 18.517], [9.284, 6.193, 23.125], [2.544, 1.662, 18.847], [2.61, 5.832, 18.986], [4.327, 0.646, 18.696], [2.72, 3.712, 19.229], [6.521, 4.444, 21.363], [4.545, 7.299, 12.266], [6.137, 3.989, 16.772], [5.257, 9.484, 19.575], [3.993, 0.942, 21.169], [6.844, 6.192, 23.182], [4.034, 9.694, 23.127], [5.097, 8.062, 17.39], [0.757, 0.799, 18.493], [7.988, 0.943, 22.751], [7.92, 3.255, 19.203], [4.034, 6.19, 23.122], [7.993, 7.942, 22.753], [1.276, 7.942, 21.363], [2.739, 4.44, 22.753], [6.84, 2.695, 23.18], [6.524, 7.941, 21.365], [5.403, 2.694, 21.653], [6.842, 9.691, 23.18], [5.471, 9.413, 15.82], [9.306, 1.118, 17.953], [5.404, 9.692, 21.654], [0.418, 2.939, 19.467], [1.835, 5.431, 15.074], [0.154, 2.693, 21.65], [2.372, 3.924, 17.351], [7.991, 4.443, 22.753], [1.268, 0.942, 21.362], [2.365, 3.636, 14.226], [0.156, 6.194, 21.653], [4.664, 2.946, 19.364], [6.706, 8.204, 18.586], [3.998, 7.948, 21.172], [4.03, 2.692, 23.122], [1.24, 8.155, 14.716], [2.925, 7.159, 16.746], [8.978, 1.736, 12.758], [6.595, 0.392, 14.938], [6.769, 0.154, 12.329], [5.51, 2.296, 15.612], [4.445, 9.856, 11.73], [6.138, 4.374, 18.698], [0.79, 2.326, 14.156], [2.836, 9.411, 18.386], [8.567, 0.292, 15.886], [9.489, 4.208, 13.584], [2.568, 0.356, 13.198], [8.121, 9.448, 19.348], [9.004, 6.103, 12.105], [8.183, 5.038, 15.403], [3.226, 7.081, 14.274], [8.852, 2.304, 15.308]]}, "run_times": ["melt and quench of 2 cells with the learned potential PET-MAD, 64 runs (162 atoms): 1,963 to 6,374 s each on 4 vCPUs (AMD EPYC, Intel Xeon).", "r²SCAN relaxation, 128 runs (162 atoms): 132 to 959 s each on 16 vCPUs (AMD EPYC, Intel Xeon).", "HSE06 single point, 4 runs (162 atoms): 443 to 1,154 s each on 16 vCPUs (AMD EPYC, Intel Xeon)."]}